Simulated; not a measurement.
{"step": "SiClCH3* → SiCH3* + Cl*", "face": "Mo(110)", "about": "Part of a network of reactions for the thermal atomic layer deposition of Mo on itself. The slab was cut from the crystal at rev-vdW-DF2's lattice (a = 3.149 Å), and is 6.7 Å thick, with its lowest 50% of atoms held. In rev-vdW-DF2's tests of this slab with Cl, CO and an adatom, a finer k-mesh than the energies' moved an energy of adsorption by up to 0.03 eV (1.5%), a wider cell (where the site was the same) by 0.02 eV (0.8%), and more held layers by 0.02 eV (0.9%), where the percentages are of those energies' mean size. ", "method": "Plane-wave PAW DFT in our DFT code. rev-vdW-DF2 made the structures and vibrations, from starts that learned potentials proposed, and r²SCAN+rVV10, optB88-vdW and RPBE are single points on those structures. optB88-vdW is close kin to rev-vdW-DF2, so their agreement shows little, and RPBE has no dispersion, so it binds large fragments too weakly. A star marks what is adsorbed. Each fragment is alone in its cell on a clean face, where a film that grows is crowded and rough. Energies are electronic, with no zero-point energy unless they say so. The slab is Mo64, with its lowest 32 atoms held, in a cell of 1.12 nm² by 25 Å, with a dipole correction. Its k-mesh is 2×2 shifted for structures and 3×3 for energies, which are extrapolated from a Gaussian smearing of 0.2 eV. Each energy had a search for lower electronic states. rev-vdW-DF2's also tested for a magnet, and the other methods have spin only where it found one. Wavenumbers are with the slab held still, so by the reduced mass the stretch of a bond to one of its atoms is too low, by up to about half where that atom is much the lighter. Reactants and products are each at their lowest found, and apart, from runs that aren't among those timed here. Atoms count as bonded within 1.22 times the sum of their covalent radii plus 0.1 Å, and hollows of different stacking aren't told apart.", "search": "The learned potential PET-MAD began 18 scans and 40 guesses with the bonds half made, and refined the lowest, which it also tried at 24 other places. Another learned potential climbed from 32 copies of the lowest tops. DFT tried 3 of the lowest paths, and a lower one may exist. Moves between sites and conformers are taken to be faster than the step. One calculator jumped between all these structures, which is the likely cause of any warning on its trajectory's energy.", "known_errors": ["Against 15 barriers of small molecules on Ru, Rh, Ir and NiAl, derived from measurements (three are those of functionals that match molecular beams, one of them RPBE), the mean absolute error was 0.41 eV (46% of the mean size) in rev-vdW-DF2, 0.50 (55%) in r²SCAN+rVV10, 0.35 (39%) in optB88-vdW and 0.16 (18%) in RPBE. On average rev-vdW-DF2 put the 7 from the gas 0.56 eV (77%) too low, the 5 splittings on the surface 0.29 eV (31%) too low and the 3 recombinations 0.28 eV (22%) too high. In rev-vdW-DF2, 29 differences between them of over 0.2 eV (0.87 on average) were 58% off, and 86% had the right sign. So rev-vdW-DF2 missed our pass mark (0.2 eV and 25%, with differences under 50% off and 85% right in sign). RPBE met it. Trends between faces are barely tested. No measured case had a halogen, a precursor or a large ligand, or was on Mo or a silicide.", "A random 162 steps were searched again on PET-MAD alone, about three times as hard and from another seed. In rev-vdW-DF2 its top was over 0.1 eV lower (about 14% of a typical barrier) in 24, and that much higher in 11. Only 10 of the lower ones were converged saddles that lead to the products, and those were at most 0.5 eV lower.", "As a test of the program alone, VASP made r²SCAN+rVV10 single points on the same structures for 1099 steps of smaller fragments without spin. Its barriers differed from our DFT code's by a mean 0.004 eV (0.6% of their mean size), and by at most 0.03."], "outcome": "The top is a saddle that was converged on DFT's forces, with a negative curvature along its mode. DFT relaxations from its two sides gave the structures before and after it. Those could stop at 0.05 eV/Å, so either may be a shelf and no true minimum. The saddle's mode hardly changes the reacting Si–Cl distance, so it's mainly another motion, such as a turn, a slide or an approach to the slab.", "top_above_the_reactants_eV": {"rev-vdW-DF2": 0.0, "r²SCAN+rVV10": 0.04, "optB88-vdW": 0.0, "RPBE": 0.16, "range": "0.16 eV, of values near zero (0.04 eV without RPBE)"}, "reaction_energy_eV": {"rev-vdW-DF2": -1.65, "r²SCAN+rVV10": -1.77, "optB88-vdW": -1.63, "RPBE": -1.55, "range": "0.22 eV, 13% of their mean size (0.14 eV without RPBE)", "signs": "agree"}, "rates": {"about": "By transition-state theory, at kT/h over the highest in free energy of the top and the two sides, with no tunnelling, diffusion or count of equivalent paths. Where two fragments meet, a constant is per site, and is to be multiplied by both coverages. The adsorbate's atoms vibrate harmonically on a rigid slab, with imaginary modes and those under 50 cm⁻¹ raised to that, which understates the entropy of what is loosely bound.", "°C": [200, 300, 400], "forward": {"rev-vdW-DF2_zero_point_change_to_the_top_eV": -0.02, "rev-vdW-DF2_prefactor_over_the_top_at_300_°C_per_s": "2.9e+12", "log10_rate_constant_per_s": {"rev-vdW-DF2": [12.6, 12.6, 12.6], "r²SCAN+rVV10": [12.2, 12.3, 12.3], "optB88-vdW": [12.6, 12.6, 12.6], "RPBE": [10.9, 11.2, 11.4], "range": [1.7, 1.4, 1.2], "range_without_RPBE": [0.4, 0.3, 0.3]}}, "backward": {"rev-vdW-DF2_zero_point_change_to_the_top_eV": -0.03, "rev-vdW-DF2_prefactor_over_the_top_at_300_°C_per_s": "1.5e+12", "log10_rate_constant_per_s": {"rev-vdW-DF2": [-5.1, -2.1, 0.0], "r²SCAN+rVV10": [-6.8, -3.5, -1.2], "optB88-vdW": [-4.9, -1.9, 0.2], "RPBE": [-5.8, -2.7, -0.4], "range": [1.9, 1.6, 1.4], "range_without_RPBE": [1.9, 1.6, 1.4]}}}, "in_rev-vdW-DF2": {"apart": {"SiClCH3*": "C to 1 Mo; Si to 3 Mo", "SiCH3*": "Si to 4 Mo", "Cl*": "Cl to 3 Mo"}, "along_the_path": {"before": {"eV_against_the_top_on_the_structures_mesh": -0.01, "parting_Si5–Cl6_Å": 2.26, "bonded": "C to 1 Mo; H to 1 Mo; Si to 3 Mo; Cl to 1 Mo"}, "top": {"eV_against_the_top_on_the_structures_mesh": 0.0, "parting_Si5–Cl6_Å": 2.24, "bonded": "Si to 3 Mo; Cl to 1 Mo"}, "after": {"eV_against_the_top_on_the_structures_mesh": -1.63, "parting_Si5–Cl6_Å": 3.47, "bonded": "Si to 4 Mo; Cl to 3 Mo"}}, "at_the_top": {"bonds_to_the_slab_Å": {"Si5–Mo(s)": [2.42, 2.65, 2.74], "Cl6–Mo(s)": [2.6]}, "own_bonds_Å": {"C1–H2": 1.13, "C1–H3": 1.1, "C1–H4": 1.1, "C1–Si5": 1.9, "Si5–Cl6": 2.24}, "bader_charge_e": -0.46, "bader_charges_e": {"C1": -0.73, "H2": -0.01, "H3": 0.05, "H4": 0.04, "Si5": 0.89, "Cl6": -0.7}, "work_function_eV": {"clean": 4.84, "with_it": 4.49}, "d_band_centre_of_the_bonded_atoms_when_clean_eV": -0.21, "largest_move_of_a_slab_atom_Å": 0.13, "wavenumbers_cm-1": "60i 66 85 125 145 177 218 265 345 650 715 738 1242 1316 1382 2644 2959 3035", "structure_Å": "C1 0.00 0.00 2.95; H2 -0.08 -0.90 2.29; H3 0.93 -0.12 3.53; H4 -0.88 -0.05 3.61; Si5 -0.02 1.64 1.99; Cl6 1.86 2.64 2.68; Mo(s) -0.11 -0.15 0.04; Mo(s) -1.12 2.55 0.04; Mo(s) 1.76 2.48 0.08"}}, "run_times": ["a search for a fragment's poses with the learned potential PET-MAD (70 atoms): 373 s on 16 vCPUs (AMD EPYC).", "a search for a step's saddles with the learned potential PET-MAD (70 atoms): 652 s on 16 vCPUs (AMD EPYC).", "rev-vdW-DF2 search for a saddle and its ends in our DFT code, with the learned potential PET-MAD choosing the steps, 2 runs (70 atoms): 271 to 2,208 s each on 16 vCPUs (AMD EPYC).", "rev-vdW-DF2 relaxation of a slab in our DFT code (64 atoms): 29 s on 16 vCPUs (AMD EPYC).", "rev-vdW-DF2 single point on a slab in our DFT code, with a search for lower electronic states, 3 runs (64 to 70 atoms): 20 to 444 s each on 16 vCPUs (AMD EPYC, Intel Xeon).", "r²SCAN+rVV10 single point on a slab in our DFT code, with a search for lower electronic states, 2 runs (64 to 70 atoms): 166 to 501 s each on 16 vCPUs (AMD EPYC, Intel Xeon).", "optB88-vdW single point on a slab in our DFT code, with a search for lower electronic states, 2 runs (64 to 70 atoms): 41 to 101 s each on 16 vCPUs (AMD EPYC, Intel Xeon).", "RPBE single point on a slab in our DFT code, with a search for lower electronic states, 2 runs (64 to 70 atoms): 45 to 115 s each on 16 vCPUs (AMD EPYC, Intel Xeon).", "searches for saddles and their ends with a learned potential, and not DFT (70 atoms): 39 s on one shared H100.", "rev-vdW-DF2 force constants of an adsorbate by finite differences in our DFT code (70 atoms): 1,141 s on 16 vCPUs (Intel Xeon)."]}